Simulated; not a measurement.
{"material": "Ru(0001) on ZnO(10−10) (wurtzite structure)", "family": "metal films on oxides and halides", "design": {"metal": "Ru(0001)", "substrate": "ZnO(10-10)"}, "interface": "Ru(0001) on ZnO(10−10) (wurtzite structure)", "metal_structure": "hcp", "model": "A clean film on a clean face, at 0 K. It is strained to a common cell with at least six of its atoms to a layer, and never to a smaller one or a multiple of that, even where the two lattices match, so it usually meets the face at many different sites. The work of adhesion is the work to part them, or twice the metal's surface energy if that is less. The contact angle follows from it by the Young–Dupré equation.", "method": "r²SCAN+rVV10 with PAW at 450 eV, in the DFT code. The learned potential PET-MAD searched for the face's reconstruction and the film's placing, and DFT relaxed the lowest that it found, with the ceramic's lower half held and the film's outer layers rigid. There is no dipole correction. Each material's crystal and surface energy, and an insulator's band edges, were calculated once beforehand, and aren't among this design's timed runs.", "check_against_measurements": {"summary": "The work of adhesion was compared with published wetting, mostly read at second hand (Harding 1970, Ogino 1973, Li 1992, Gladkikh 2015, and others). Nearly all is of liquid drops, whose works were divided by 0.78, the median ratio of the liquids' measured tensions to the calculated surface energies. On 46 pairs, changes were 0.73 J/m² off, against 0.84 for predicting none, but changes of substrate alone were no better than predicting none, and Fe, Co and Ni on silica came out about 1 J/m² too low. So the least change is supported only for a change of metal. A single contact angle, fitted to all pairs, does better, at 0.60. Pairs that reacted in the laboratory were left out, though some are allowed here, such as Ti on MgO. The angle was not scored, and the height and the barrier are unchecked. Three pairs that were found later, on Y₂O₃ and BaTiO₃, were missed by 0.4 to 0.6 J/m², and leave those figures nearly as they are. Only 16 of the listed crystals were compared, so the rest are unchecked, as are films of Sb, Bi and compounds.", "properties": {"work of adhesion": {"bar": "missed, with an error in a change of 0.73 J/m² where at most 0.45 was allowed, and 73% of signs right where 80% were needed", "least_change_taken_as_resolved": "0.8 J/m²"}}, "failed": {"a work of adhesion's change between two substrates": "an error in a change of 0.68 J/m², against a bar of 0.45 and 0.60 for predicting no change"}}, "warnings": ["A barrier below about 1 eV may be no barrier at all, since r²SCAN's Fermi level stops near its own conduction edge, which lies up to 0.8 eV below HSE06's."], "work_of_adhesion_J_per_m2": 1.95, "work_to_part_J_per_m2": 1.95, "work_to_part_before_sides_relax_J_per_m2": 2.57, "work_to_part_by_PET_MAD_J_per_m2": 1.33, "given_back_as_sides_relax_J_per_m2": {"film": 0.08, "ceramic": 0.54}, "contact_angle_degrees": 114, "metal_surface_energy_J_per_m2": 3.24, "ceramic_surface_energy_mean_of_both_faces_J_per_m2": 1.3, "first_layer_above_highest_ceramic_atom_angstrom": 2.04, "first_layer_to_nearest_ceramic_atom": {"Ru–Zn": {"least_angstrom": 2.5, "mean_angstrom": 2.79, "film_atoms": 16, "film_atoms_near_the_least": 11, "near_means_within_angstrom": 0.35}, "Ru–O": {"least_angstrom": 2.18, "mean_angstrom": 2.73, "film_atoms": 16, "film_atoms_near_the_least": 7, "near_means_within_angstrom": 0.35}}, "in_the_top_angstrom_of_a_cell_of_the_bare_face": "2 O and 2 Zn", "area_angstrom2": 100.5, "film_principal_strains": [0.0119, -0.0132], "angle_as_laid_between_film_shortest_in_plane_bond_and_face_shortest_repeat_degrees": 13.9, "k_mesh": [3, 3, 1], "electron_barrier_with_HSE06_edges_eV": 0.26, "ceramic_HSE06_gap_on_its_mesh_eV": 2.56, "barrier_range_over_the_middle_atoms_eV": 0.49, "barrier_definition": "The bulk's HSE06 conduction edge, lined up on the electrostatic potential at the slab's middle atoms, less the slab's r²SCAN+rVV10 Fermi level. The range is the span of those atoms' line-ups. That span is between single sites of a thin, relaxed slab, and isn't the mean's error. In 173 test designs the innermost atoms alone moved the mean by at most about 0.25 eV.", "bulk_HSE06_and_r2SCAN_edges_seconds_on_16_CPUs": 14, "structure_relaxed_by_PET_MAD": {"cell_angstrom": [[-9.676, 0.0, 0.0], [-3.225, -10.391, 0.0], [0.0, 0.0, 26.11]], "elements": ["Zn", "Zn", "Zn", "Zn", "Zn", "Zn", "O", "O", "O", "O", "O", "O", "Zn", "Zn", "Zn", "Zn", "Zn", "Zn", "O", "O", "O", "O", "O", "O", "Zn", "Zn", "Zn", "Zn", "Zn", "Zn", "O", "O", "O", "O", "O", "O", "Zn", "Zn", "Zn", "Zn", "Zn", "Zn", "O", "O", "O", "O", "O", "O", "Zn", "Zn", "Zn", "Zn", "Zn", "Zn", "O", "O", "O", "O", "O", "O", "Zn", "Zn", "Zn", "Zn", "Zn", "Zn", "O", "O", "O", "O", "O", "O", "Ru", "Ru", "Ru", "Ru", "Ru", "Ru", "Ru", "Ru", "Ru", "Ru", "Ru", "Ru", "Ru", "Ru", "Ru", "Ru", "Ru", "Ru", "Ru", "Ru", "Ru", "Ru", "Ru", "Ru", "Ru", "Ru", "Ru", "Ru", "Ru", "Ru", "Ru", "Ru", "Ru", "Ru", "Ru", "Ru", "Ru", "Ru", "Ru", "Ru", "Ru", "Ru", "Ru", "Ru", "Ru", "Ru", "Ru", "Ru", "Ru", "Ru", "Ru", "Ru", "Ru", "Ru", "Ru", "Ru", "Ru", "Ru", "Ru", "Ru", "Ru", "Ru", "Ru", "Ru"], "positions_angstrom": [[-6.453, -5.029, 5.77], [-3.228, -5.029, 5.77], [-6.453, -10.224, 5.77], [-9.678, -5.029, 5.77], [-3.228, -10.224, 5.77], [-9.678, -10.224, 5.77], [-6.45, -3.21, 5.5], [-3.225, -3.21, 5.5], [-6.45, -8.405, 5.5], [-9.675, -3.21, 5.5], [-3.225, -8.405, 5.5], [-9.675, -8.405, 5.5], [-8.062, -2.612, 6.318], [-4.837, -2.612, 6.318], [-8.062, -7.808, 6.318], [-1.612, -2.612, 6.318], [-4.837, -7.808, 6.318], [-11.287, -7.808, 6.318], [-8.066, -0.645, 6.381], [-4.84, -0.645, 6.381], [-8.066, -5.841, 6.381], [-1.615, -0.645, 6.381], [-4.84, -5.841, 6.381], [-11.291, -5.841, 6.381], [-8.063, -5.194, 8.28], [-4.838, -5.194, 8.28], [-8.063, -10.389, 8.28], [-1.613, -5.194, 8.28], [-4.838, -10.389, 8.28], [-11.288, -10.389, 8.28], [-8.063, -3.222, 8.28], [-4.838, -3.222, 8.28], [-8.063, -8.418, 8.28], [-1.613, -3.222, 8.28], [-4.838, -8.418, 8.28], [-11.288, -8.418, 8.28], [-6.448, -2.586, 9.159], [-3.228, -2.557, 9.135], [-6.454, -7.802, 9.162], [-9.677, -2.566, 9.148], [-3.22, -7.825, 9.176], [-9.675, -7.801, 9.15], [-6.462, -0.61, 9.237], [-3.235, -0.585, 9.247], [-6.445, -5.82, 9.23], [-9.682, -0.593, 9.274], [-3.219, -5.84, 9.197], [-9.668, -5.82, 9.224], [-6.348, -5.23, 11.109], [-3.141, -5.186, 11.043], [-3.345, 0.029, 11.147], [-9.643, -5.182, 11.079], [-0.046, -0.07, 11.21], [-6.538, -0.046, 11.144], [-6.453, -3.268, 11.013], [-3.29, -3.227, 10.991], [-6.427, -8.375, 11.064], [-9.764, -3.211, 11.013], [-3.091, -8.472, 11.052], [-9.585, -8.439, 11.017], [-8.107, -2.84, 11.961], [-4.873, -2.723, 12.035], [-8.031, -7.739, 12.037], [-1.732, -2.67, 11.988], [-4.716, -7.811, 11.905], [-11.132, -7.815, 12.014], [-8.094, -0.798, 12.142], [-4.944, -0.717, 12.044], [-8.001, -5.656, 12.134], [-1.758, -0.646, 12.089], [-4.698, -5.827, 12.027], [-11.238, -5.762, 12.048], [-17.28, -8.978, 14.3], [-16.546, -6.395, 14.258], [-15.714, -3.767, 14.238], [-14.827, -1.116, 14.16], [-14.716, -8.349, 14.348], [-13.957, -5.741, 14.16], [-13.033, -3.151, 14.222], [-12.161, -0.539, 14.195], [-12.119, -7.714, 14.33], [-11.276, -5.139, 14.127], [-10.39, -2.523, 14.304], [-12.873, -10.241, 14.3], [-19.13, -7.073, 14.29], [-18.308, -4.491, 14.176], [-17.506, -1.715, 14.216], [-19.936, -9.589, 14.265], [-16.958, -10.536, 16.31], [-16.195, -7.896, 16.353], [-15.363, -5.301, 16.297], [-14.563, -2.7, 16.274], [-14.368, -9.877, 16.344], [-13.582, -7.222, 16.351], [-12.752, -4.678, 16.263], [-11.938, -2.066, 16.302], [-11.741, -9.212, 16.35], [-10.95, -6.586, 16.32], [-10.133, -4.046, 16.279], [-9.29, -1.402, 16.347], [-18.804, -8.568, 16.329], [-17.989, -5.946, 16.337], [-17.203, -3.349, 16.274], [-16.338, -0.767, 16.304], [-17.31, -8.986, 18.482], [-16.504, -6.389, 18.482], [-15.697, -3.791, 18.482], [-14.891, -1.193, 18.482], [-14.689, -8.337, 18.482], [-13.883, -5.739, 18.482], [-13.077, -3.141, 18.482], [-12.27, -0.544, 18.482], [-12.069, -7.688, 18.482], [-11.263, -5.09, 18.482], [-10.456, -2.492, 18.482], [-12.875, -10.285, 18.482], [-19.124, -7.038, 18.482], [-18.318, -4.44, 18.482], [-17.511, -1.842, 18.482], [-19.93, -9.636, 18.482], [-16.974, -10.502, 20.61], [-16.168, -7.904, 20.61], [-15.361, -5.306, 20.61], [-14.555, -2.708, 20.61], [-14.353, -9.852, 20.61], [-13.547, -7.254, 20.61], [-12.741, -4.657, 20.61], [-11.934, -2.059, 20.61], [-11.733, -9.203, 20.61], [-10.927, -6.605, 20.61], [-10.12, -4.007, 20.61], [-9.314, -1.41, 20.61], [-18.788, -8.553, 20.61], [-17.982, -5.956, 20.61], [-17.175, -3.358, 20.61], [-16.369, -0.76, 20.61]]}, "structure_relaxed_by_DFT": {"cell_angstrom": [[-9.676, 0.0, 0.0], [-3.225, -10.391, 0.0], [0.0, 0.0, 26.11]], "elements": ["Zn", "Zn", "Zn", "Zn", "Zn", "Zn", "O", "O", "O", "O", "O", "O", "Zn", "Zn", "Zn", "Zn", "Zn", "Zn", "O", "O", "O", "O", "O", "O", "Zn", "Zn", "Zn", "Zn", "Zn", "Zn", "O", "O", "O", "O", "O", "O", "Zn", "Zn", "Zn", "Zn", "Zn", "Zn", "O", "O", "O", "O", "O", "O", "Zn", "Zn", "Zn", "Zn", "Zn", "Zn", "O", "O", "O", "O", "O", "O", "Zn", "Zn", "Zn", "Zn", "Zn", "Zn", "O", "O", "O", "O", "O", "O", "Ru", "Ru", "Ru", "Ru", "Ru", "Ru", "Ru", "Ru", "Ru", "Ru", "Ru", "Ru", "Ru", "Ru", "Ru", "Ru", "Ru", "Ru", "Ru", "Ru", "Ru", "Ru", "Ru", "Ru", "Ru", "Ru", "Ru", "Ru", "Ru", "Ru", "Ru", "Ru", "Ru", "Ru", "Ru", "Ru", "Ru", "Ru", "Ru", "Ru", "Ru", "Ru", "Ru", "Ru", "Ru", "Ru", "Ru", "Ru", "Ru", "Ru", "Ru", "Ru", "Ru", "Ru", "Ru", "Ru", "Ru", "Ru", "Ru", "Ru", "Ru", "Ru", "Ru", "Ru"], "positions_angstrom": [[-6.453, -5.029, 5.77], [-3.228, -5.029, 5.77], [-6.453, -10.224, 5.77], [-9.678, -5.029, 5.77], [-3.228, -10.224, 5.77], [-9.678, -10.224, 5.77], [-6.45, -3.21, 5.5], [-3.225, -3.21, 5.5], [-6.45, -8.405, 5.5], [-9.675, -3.21, 5.5], [-3.225, -8.405, 5.5], [-9.675, -8.405, 5.5], [-8.062, -2.612, 6.318], [-4.837, -2.612, 6.318], [-8.062, -7.808, 6.318], [-1.612, -2.612, 6.318], [-4.837, -7.808, 6.318], [-11.287, -7.808, 6.318], [-8.066, -0.645, 6.381], [-4.84, -0.645, 6.381], [-8.066, -5.841, 6.381], [-1.615, -0.645, 6.381], [-4.84, -5.841, 6.381], [-11.291, -5.841, 6.381], [-8.063, -5.194, 8.28], [-4.838, -5.194, 8.28], [-8.063, -10.389, 8.28], [-1.613, -5.194, 8.28], [-4.838, -10.389, 8.28], [-11.288, -10.389, 8.28], [-8.063, -3.222, 8.28], [-4.838, -3.222, 8.28], [-8.063, -8.418, 8.28], [-1.613, -3.222, 8.28], [-4.838, -8.418, 8.28], [-11.288, -8.418, 8.28], [-6.446, -2.59, 9.166], [-3.228, -2.554, 9.134], [-6.454, -7.798, 9.163], [-9.678, -2.574, 9.15], [-3.219, -7.824, 9.176], [-9.675, -7.8, 9.154], [-6.462, -0.614, 9.227], [-3.233, -0.584, 9.23], [-6.449, -5.816, 9.217], [-9.678, -0.601, 9.252], [-3.22, -5.844, 9.175], [-9.669, -5.817, 9.212], [-6.363, -5.221, 11.107], [-3.143, -5.199, 11.042], [-3.325, 0.042, 11.144], [-9.649, -5.174, 11.078], [-0.043, -0.062, 11.184], [-6.514, -0.034, 11.137], [-6.477, -3.26, 11.007], [-3.294, -3.248, 10.948], [-6.42, -8.374, 11.032], [-9.771, -3.208, 10.998], [-3.079, -8.484, 11.016], [-9.573, -8.443, 10.993], [-8.128, -2.82, 11.956], [-4.865, -2.744, 12.01], [-8.018, -7.76, 12.023], [-1.758, -2.691, 11.98], [-4.703, -7.819, 11.89], [-11.126, -7.841, 11.999], [-8.087, -0.742, 12.173], [-4.925, -0.739, 12.014], [-8.013, -5.671, 12.132], [-1.733, -0.655, 12.066], [-4.716, -5.836, 11.988], [-11.234, -5.787, 12.023], [-17.275, -8.992, 14.257], [-16.538, -6.401, 14.212], [-15.702, -3.782, 14.209], [-14.836, -1.131, 14.142], [-14.7, -8.348, 14.311], [-13.948, -5.753, 14.136], [-13.034, -3.156, 14.194], [-12.178, -0.538, 14.165], [-12.111, -7.706, 14.292], [-11.274, -5.139, 14.112], [-10.413, -2.53, 14.27], [-12.885, -10.278, 14.254], [-19.135, -7.079, 14.237], [-18.304, -4.509, 14.141], [-17.504, -1.741, 14.205], [-19.941, -9.625, 14.219], [-16.973, -10.534, 16.282], [-16.194, -7.914, 16.293], [-15.374, -5.305, 16.259], [-14.571, -2.721, 16.246], [-14.367, -9.869, 16.285], [-13.582, -7.248, 16.313], [-12.752, -4.672, 16.235], [-11.941, -2.077, 16.266], [-11.747, -9.206, 16.269], [-10.945, -6.602, 16.29], [-10.124, -4.034, 16.234], [-9.314, -1.424, 16.309], [-18.804, -8.566, 16.246], [-18.0, -5.962, 16.287], [-17.195, -3.369, 16.237], [-16.359, -0.772, 16.286], [-17.311, -8.994, 18.39], [-16.505, -6.396, 18.39], [-15.699, -3.799, 18.39], [-14.892, -1.201, 18.39], [-14.691, -8.345, 18.39], [-13.885, -5.747, 18.39], [-13.078, -3.149, 18.39], [-12.272, -0.552, 18.39], [-12.07, -7.695, 18.39], [-11.264, -5.098, 18.39], [-10.458, -2.5, 18.39], [-12.877, -10.293, 18.39], [-19.126, -7.046, 18.39], [-18.319, -4.448, 18.39], [-17.513, -1.85, 18.39], [-19.932, -9.644, 18.39], [-16.975, -10.509, 20.518], [-16.169, -7.912, 20.518], [-15.363, -5.314, 20.518], [-14.556, -2.716, 20.518], [-14.355, -9.86, 20.518], [-13.549, -7.262, 20.518], [-12.742, -4.664, 20.518], [-11.936, -2.067, 20.518], [-11.734, -9.211, 20.518], [-10.928, -6.613, 20.518], [-10.122, -4.015, 20.518], [-9.316, -1.417, 20.518], [-18.79, -8.561, 20.518], [-17.983, -5.963, 20.518], [-17.177, -3.366, 20.518], [-16.371, -0.768, 20.518]]}, "notes_on_the_results": {"warnings": ["The ceramic's top, from which the height is taken, is at its highest O, and 0.22 Å above the bare face's. Of the atoms in its outer 1 Å, 3 of 12 O have risen by 0.11 to 0.22 Å and 6 of 12 Zn have risen by 0.23 to 0.36 Å. The rest have kept their heights within 0.1 Å."]}, "run_times": ["search of a film's placings with PET-MAD (136 atoms): 64 s on 16 vCPUs (Intel Xeon).", "r²SCAN+rVV10 relaxation of a slab, 5 runs (64 to 136 atoms): 66 to 337 s each on 16 vCPUs (AMD EPYC, Intel Xeon).", "r²SCAN+rVV10 levels of a slab (136 atoms): 94 s on 16 vCPUs (AMD EPYC)."]}